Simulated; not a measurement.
{"defect": "a vacancy of O", "passivant": "F", "place": "2.7 Å into the amorphous HfO₂ from interface 1, the upper (001) face of Si under HfO₂", "stack": "HfO₂ on Si(001)", "series": ["the passivants of one O vacancy (at O226, a vacancy of O) in a stack of HfO₂ on Si(001), by the passivant", "F at the O vacancy of amorphous HfO₂ in a stack of HfO₂ on Si(001), by its depth at interface 1, the upper (001) face of Si under HfO₂"], "model": "The clean cell has 237 atoms and is 10.9 × 10.9 Å in the plane. It repeats 17 Å of Si and 14 Å of amorphous HfO₂, with no vacuum. The cell is a periodic stack of 17 Å of Si(001), at its own r²SCAN lattice in the plane, and 14 Å of amorphous HfO₂, of about 10.0 g/cm³. The channel's two faces have 24 Si–O and 4 Si–H bonds, and 2 Si–Si between their own atoms. The film has just enough oxygen to close every shell. The learned potentials NEP89 and PET-MAD melted the film and cooled it over about 160 ps, with restraints that kept the faces' chosen bonds, the layers and a small dipole, and kept it from crystallising. It was chosen from several such quenches for a clean gap and a weak field in the channel, in r²SCAN. r²SCAN made and undid 24 defects in it, to let it settle, and relaxed its atoms and its period. A real interface has many local structures, and this is only one model.", "method": "Plane-wave PAW DFT in our DFT code, with waves that fade out about a cutoff of 510 eV and end at 561, the one k-point (¼, ¼, ¼) and 0.01 eV of Gaussian smearing. The meta-GGA r²SCAN and the screened hybrid HSE06 each relaxed all the atoms, at a fixed lattice. The learned potential PET-MAD, which knows no charge, relaxed 36 starts of the bare defect and 46 with the passivant, and proposed their forms. Rough neutral single points, and then the relaxed states' orbitals, suggested which charges could be stable with the Fermi level between about -1.6 and 2.7 eV on HSE06's scale below. No charge past ±4 was tried, nor past ±2 in a cell that differs from the clean one only by an O atom or an added H. r²SCAN relaxed the likeliest forms, and any that were built by rule, with the charge +2, +1 or 0 when bare and +1 or 0 with the passivant. In each charge that the bare defect or the passivated one held, it also relaxed any new form among the lowest two that another learned potential found from those forms and 32 or more distortions. For the bare and the passivated defect that search had two rounds, whose starts and forms are counted together, repeats included. The second had more and other distortions, and handed up to twice as many forms to r²SCAN. HSE06 relaxed the lowest of them, and further starts. Each charge's lowest state was then solved again with a free spin and a search for lower electronic states. A charge counts only if it stays at the defect, and its periodic images are removed by this study's own solution of Komsa and Pasquarello's model for layered dielectrics. The single points are only of the charges that HSE06 holds. So small a cell can't show a shallow level. A layer's band edges are calculated apart, in the same functional on a k-mesh, and lined up by the potential at its inner atoms. They are the bulk material's, and lack a thin layer's confinement, though a monolayer's are those of the lone sheet. A crystal's have r²SCAN's shift from spin–orbit coupling, which nothing else has, and a glass's lie in the tails of its bands. No energy has vibrations or temperature.", "known_errors": "Against 10 measured activation energies of H₂'s reaction with dangling bonds and of the H's loss, with zero-point terms, HSE06 was 0.35 eV off on average (16% of their size). That missed our marks, but beat predicting no change between like cases. The others' mean misses were: HISS 0.36 eV (17%), r²SCAN 0.39 eV (18%). At the Si and Ge of a channel, its barriers counted from H₂ in the gas were on average 0.33 eV too low (21%), and its energies to free an H atom 0.48 eV too high (18%). Some of the measured barriers count from H₂ dissolved in the oxide, which could move that first error by 0.1 eV (6%) either way. Those are all in Si, SiGe, SiC or SiO₂, and no other material's, passivant's or step's energy was checked. r²SCAN's anharmonic X–H stretches were on average 2.6% from 12 measured ones, some of them on free surfaces. That failed our check, as it did no better between like cases than predicting no change. Against 10 measured levels of dangling bonds at Si and SiC under SiO₂, HSE06 was 0.58 eV off on average (28% of the gap). That failed our check, as it did no better between like cases than predicting no change. On Si its +1/0 levels were on average 0.31 eV too low (28%), and its 0/−1 levels 0.13 eV too high (12%). On SiC those of a C adatom over a second-layer C, which may not be the measured centre, were 2.01 eV too high (62%). Against 46 measured levels of main-group defects in bulk crystals, placed in the middle of such stacks' channels, HSE06 gave a value for 43, and was 0.13 eV off on average (7% of the gap). That missed our marks, but beat predicting no change between like cases. Against 24 measured levels of transition metals placed likewise, HSE06 was 0.18 eV off on average (13% of the gap). That passed our check. Against 9 measured levels in insulators, which are less surely assigned, HSE06 gave a value for 7, and was 0.54 eV off on average (8% of the insulator's calculated gap), mostly too low. That missed our marks, but beat predicting no change between like cases. Against 36 measured valence offsets at insulators, HSE06 was 0.73 eV off on average (36% of their size), mostly too low. That missed our marks, but beat predicting no change between like cases. HSE06's isotropic hyperfine couplings were a median of 22% from 9 measured ones. That missed our marks, but beat predicting no change between like cases. This stack's HSE06 barrier for holes from Si into amorphous HfO₂, as a mean over its interfaces, is 0.20 eV (8%) under the median of 6 laboratories' measurements, which span 0.6 eV. This stack's HSE06 barrier for electrons from the valence edge of Si into amorphous HfO₂, as a mean over its interfaces, is 0.07 eV (2%) under one laboratory's measurement. A 4×4 k-mesh moved r²SCAN's formation energies of seven defects by up to 0.03 eV (about 1%) in a stack on Si that is 12 Å wide, and a Si vacancy's by 0.18 eV (about 5%) in one of 11 Å. The search for forms had one round unless the method says two, and it can miss a lower one, above all in a glass. After one round, a harder search put some charge over 0.1 eV lower in r²SCAN in 18 of 70 random defects, by 0.55 eV on average (19% of those formation energies) and up to 1.3. After two, a third round did so in 8 of 50 others, by 0.47 eV on average (23% of those formation energies) and up to 1.0. A state with fewer than two unpaired electrons had our DFT code's light search for lower electronic states, and its standard one lowered none of 180 such states. In 139 defects, VASP's r²SCAN levels on the same structures differed by 0.02 eV on average (0.8% of the first layer's HSE06 gap). In 73 cases drawn at random, a wider search from another seed found a passivated form over 0.1 eV lower in r²SCAN for 21, by up to 3.44 eV (74% of its binding energy). In 69 cases, VASP's r²SCAN binding energy on the same structures differed by 0.03 eV on average (0.5%).", "notes": ["The lone interstitial: In HSE06's charge −1 it brings the new bonds Hf135–O150, Hf135–O188, O178–Hf236, Hf206–F238, Hf215–F238 and O221–Hf223.", "Bare: In r²SCAN charge +2 lies 1.34 eV lower, by its relaxation alone, once the defect has moved to a site nearby, which isn't counted here.", "Bare: No vacancy was annealed. An ionic glass can close up around an ionised one, so charge +2 may reach lower forms, which would raise its levels. In two bulk cells of amorphous IGZO, anneals gained 0.5 to 0.9 eV, though much of that may have been the glass's own ageing.", "Bare: The defect may have further levels in its own layer's wider gap, since a charge whose orbital lies in the bands of Si can't be kept on it here.", "Bare: At a level outside the gap of Si, one of the two charges would in time give its carrier to those bands. It stays at the defect here, since this thin cell's gap is wider or its own atoms hold it.", "With the passivant: In r²SCAN charge +1 lies 0.36 eV lower, by its relaxation alone, once the defect has moved to a site nearby, which isn't counted here.", "With the passivant: Other charges were tried only in r²SCAN, which gave none that HSE06 took up. This cell can't show a shallow level.", "With the passivant: The defect may have further levels in its own layer's wider gap, since a charge whose orbital lies in the bands of Si can't be kept on it here.", "Bare: In HSE06's charge +2 the atoms that have moved or rebonded reach nearly or right across the cell, so that form may need its own periodic images. "], "conventions": "Edges, levels and orbitals count from each functional's own valence edge of Si, where that layer comes nearest to the bare defect, though a lone interstitial inside that layer counts from the edge at its own place. A built-in field makes that edge vary with depth, which moves any energy that changes the charge. A binding energy is what it takes to remove the passivant, and a reaction energy is negative where passivation gives energy off. An energy at an edge or at mid-gap has the Fermi level there in Si, and each defect in its lowest held charge. Atoms keep their numbers in the clean stack, added ones follow those, and z runs across the layers. Each near atom is at its periodic image nearest the defect, so a bond may cross the cell's edge. An IAO charge is an atom's charge in our DFT code's intrinsic atomic orbitals.", "band_edges_eV": {"HSE06": {"Si": {"valence": 0.0, "conduction": 1.13}, "amorphous HfO₂": {"valence": -2.26, "conduction": 3.29}}, "HISS": {"Si": {"valence": 0.0, "conduction": 1.41}, "amorphous HfO₂": {"valence": -2.59, "conduction": 3.77}}, "TASK": {"Si": {"valence": 0.0, "conduction": 1.0}, "amorphous HfO₂": {"valence": -1.99, "conduction": 3.33}}, "r²SCAN": {"Si": {"valence": 0.0, "conduction": 0.76}, "amorphous HfO₂": {"valence": -1.75, "conduction": 2.69}}, "G₀W₀ from HSE06, in the bulk crystal, on HSE06's scale, with no like correction to the defect's levels": {"known_error": "G₀W₀'s edges aren't shown to be better than the hybrids'. It has no vertex terms or vibrations, its gap of Si is 1.41 eV, or 26% over the 1.12 measured at room temperature, and a start from r²SCAN made seven crystals' gaps 6 to 15% narrower.", "Si": {"valence": -0.55, "conduction": 0.86}}}, "binding_energy_eV": {"against a free F atom": {"with both in charge +1": {"HSE06": 6.74, "HISS": 6.96, "r²SCAN": 7.06}, "at the valence edge": {"HSE06": 5.11, "HISS": 5.12, "r²SCAN": 5.74}, "at mid-gap": {"HSE06": 5.68, "HISS": 5.82, "r²SCAN": 6.12}, "at the conduction edge": {"HSE06": 6.24, "HISS": 6.53, "r²SCAN": 6.5}}, "against interstitial F, as found at one place 6.0 Å into the amorphous HfO₂": {"at the valence edge, where HSE06 gives that the charge −1": {"HSE06": 1.63, "r²SCAN": 1.69}, "at mid-gap, where HSE06 gives that the charge −1": {"HSE06": 1.63, "r²SCAN": 1.69}, "at the conduction edge, where HSE06 gives that the charge −1": {"HSE06": 1.63, "r²SCAN": 1.69}}}, "reaction_energy_at_mid-gap_eV": {"exchanging atoms with F₂ molecules": {"HSE06": -4.9, "HISS": -5.18, "r²SCAN": -5.27}, "from HF, giving off 1/2 H₂": {"HSE06": -1.99, "HISS": -2.14, "r²SCAN": -2.45}}, "effect on the gap of Si": {"bare, it has the charge +2 across the gap, as a fixed charge or an ionised donor; with the passivant, it has the charge +1 across the gap, as a fixed charge or an ionised donor": ["HSE06", "HISS", "r²SCAN"]}, "lowest_held_charges_as_the_Fermi_level_rises_through_that_gap": {"bare": {"HSE06": ["+2"], "HISS": ["+2"], "TASK": ["+2"], "r²SCAN": ["+2"]}, "passivated": {"HSE06": ["+1"], "HISS": ["+1"], "r²SCAN": ["+1"]}}, "charge_transition_levels_eV": {"bare": {"+2/+1, which are never the lowest together in HSE06": {"HSE06": 1.63, "HISS": 1.84, "TASK": 1.59, "r²SCAN": 1.32}, "+2/0": {"HSE06": 1.46, "HISS": 1.69, "TASK": 1.44, "r²SCAN": 1.19}, "+1/0, which are never the lowest together in HSE06": {"HSE06": 1.29, "HISS": 1.54, "TASK": 1.28, "r²SCAN": 1.06}}, "passivated": "No deep level was found."}, "agreement_of_the_functionals": {"spread_of_the_binding_energy_at_mid-gap": "0.44 eV, or 8% of HSE06's binding energy", "all_give_the_reaction_with_the_elements_one_sign": true, "all_give_one_effect_on_the_gap": true}, "bare_at_mid-gap_in_HSE06": [{"charge": "+2", "net_spin_moment_mu_B": 0, "atoms": [{"atom": "Hf224", "bonds_angstrom": {"O164": 1.988, "O150": 2.048, "O132": 2.048, "O192": 2.073, "O210": 2.152, "O112": 2.521}, "iao_charge": 1.55, "iao_charge_in_the_clean_stack": 1.53}, {"atom": "Hf166", "bonds_angstrom": {"O177": 1.974, "O139": 2.098, "O219": 2.122, "O132": 2.139, "O178": 2.231, "O229": 2.242, "O173": 2.272}, "iao_charge": 1.55, "iao_charge_in_the_clean_stack": 1.59}, {"atom": "Hf138", "bonds_angstrom": {"O177": 1.965, "O144": 2.059, "O214": 2.126, "O200": 2.143, "O189": 2.163, "O109": 2.376, "O105": 2.654}, "iao_charge": 1.57, "iao_charge_in_the_clean_stack": 1.54}, {"atom": "O114", "bonds_angstrom": {"Si103": 1.632, "Hf163": 2.078}, "bond_angles_degrees": [164.1], "iao_charge": -0.86, "iao_charge_in_the_clean_stack": -0.88}, {"atom": "Hf154", "bonds_angstrom": {"O115": 1.961, "O173": 2.017, "O191": 2.038, "O192": 2.109, "O112": 2.171, "O132": 2.272}, "iao_charge": 1.55, "iao_charge_in_the_clean_stack": 1.58}, {"atom": "O128", "bonds_angstrom": {"Hf220": 1.94, "Hf136": 1.955}, "bond_angles_degrees": [134.7], "iao_charge": -0.72, "iao_charge_in_the_clean_stack": -0.74}, {"atom": "Hf215", "bonds_angstrom": {"O233": 1.974, "O221": 2.0, "O151": 2.02, "O161": 2.073, "O158": 2.315}, "iao_charge": 1.61, "iao_charge_in_the_clean_stack": 1.61}, {"atom": "Hf130", "bonds_angstrom": {"O218": 2.011, "O203": 2.042, "O149": 2.046, "O232": 2.099, "O208": 2.104, "O172": 2.15}, "iao_charge": 1.49, "iao_charge_in_the_clean_stack": 1.51}], "distances_across_the_defect_angstrom": {"Hf166–Hf138": 3.79, "Hf224–Hf166": 3.85, "Hf224–Hf138": 4.72}, "new_bonds_angstrom": {"Hf166–O173": 2.27, "O210–Hf224": 2.15}, "broken_bonds_angstrom": {"O114–Hf154": 2.99, "O128–Hf215": 2.99, "Hf130–O210": 3.21, "Hf142–O173": 3.06, "Hf148–O162": 2.95, "Hf163–O177": 4.1}, "largest_move_of_a_host_atom_angstrom": {"within 5 Å": 1.57, "beyond": 0.42}, "included_correction_for_periodic_images_eV": -0.01}], "passivated_in_HSE06": [{"charge": "+1", "net_spin_moment_mu_B": 0, "atoms": [{"atom": "F238", "bonds_angstrom": {"Hf224": 2.212, "Hf166": 2.244, "Hf138": 2.301}, "bond_angles_degrees": [98.8, 103.7, 149.7], "iao_charge": -0.49}], "new_bonds_angstrom": {"Hf138–F238": 2.3, "Hf166–F238": 2.24, "Hf224–F238": 2.21}, "largest_move_of_a_host_atom_angstrom": {"within 5 Å": 0.19, "beyond": 0.08}, "included_correction_for_periodic_images_eV": 0.01, "near_atoms_angstrom": {"F238": [0.0, 0.0, 0.0], "Hf224": [-0.69, -2.1, -0.13], "Hf166": [2.0, -0.16, 1.01], "Hf138": [-0.45, 2.21, 0.44], "O177": [1.58, 1.89, 0.31], "O132": [1.12, -2.14, 0.79], "O189": [-2.17, 0.94, 1.22], "O109": [-1.92, 1.29, -1.49], "O112": [0.64, -2.03, -1.84], "O150": [-1.37, -1.81, 1.79], "O229": [0.88, -0.51, 2.81], "O200": [-0.34, 1.9, 2.46], "O164": [-2.65, -1.64, -0.29], "Hf148": [-1.17, -0.17, 2.99], "Hf141": [-3.32, 0.35, -0.37], "O107": [2.29, 0.06, -2.48], "Si101": [1.21, -1.06, -3.07]}}], "charges_tried_and_not_held_with_the_passivant": {"r²SCAN": {"0": "an electron lay in the stack's own empty states, wholly or in part"}}, "run_times": ["r²SCAN relaxation in our DFT code, 25 runs (236 to 238 atoms): 120 to 1,884 s each on 16 vCPUs (AMD EPYC, AMD EPYC 9755, Intel Xeon, Intel Xeon 6975P-C).", "search of the defect's forms with the learned potential PET-MAD, 6 runs (236 to 238 atoms): 304 to 746 s each on 16 vCPUs (AMD EPYC, Intel Xeon).", "r²SCAN single point with a search for lower states in our DFT code, 6 runs (236 to 238 atoms): 243 to 922 s each on 16 vCPUs (AMD EPYC, Intel Xeon).", "r²SCAN rough single points on the proposed forms in our DFT code, 9 runs (236 to 238 atoms): 62 to 284 s each on 16 vCPUs (AMD EPYC, Intel Xeon).", "relaxations with a learned potential, and not DFT, 10 runs (236 to 238 atoms): 6 to 15 s each on one shared H100.", "HSE06 relaxation in our DFT code, 4 runs (236 to 238 atoms): 601 to 816 s each on 16 vCPUs (AMD EPYC, AMD EPYC 9R45, Intel Xeon).", "HSE06 single point with a search for lower states in our DFT code, 5 runs (236 to 238 atoms): 1,194 to 3,579 s each on 32 vCPUs (AMD EPYC, AMD EPYC 9755, Intel Xeon).", "HSE06 relaxation in our DFT code, 2 runs (236 atoms): 1,381 to 1,577 s each on 32 vCPUs (AMD EPYC 9755).", "HISS single point with a search for lower states in our DFT code, 4 runs (236 to 237 atoms): 1,365 to 6,487 s each on 32 vCPUs (AMD EPYC, AMD EPYC 9755, Intel Xeon).", "TASK single point with a search for lower states in our DFT code, 4 runs (236 to 237 atoms): 240 to 1,126 s each on 16 vCPUs (AMD EPYC, Intel Xeon).", "r²SCAN relaxation in our DFT code, 7 runs (237 atoms): 13 to 17 s each on one H100.", "r²SCAN single point with a search for lower states in our DFT code (237 atoms): 18 s on one H100.", "HSE06 relaxation in our DFT code (237 atoms): 21 s on one H100.", "HSE06 single point with a search for lower states in our DFT code (237 atoms): 62 s on one H100.", "HISS single point with a search for lower states in our DFT code (237 atoms): 78 s on one H100."]}